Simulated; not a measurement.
{"formula": "Hf2FePtSb2", "space_group": "I-42d", "property": "phonon spectrum", "method": {"name": "harmonic phonons by finite displacements in r²SCAN", "program": "The DFT code for the forces and phonopy 4.13 for the interpolation, with our own scripts for the force constants and sums", "known_error": "In our tests of r²SCAN on insulators without moments, the highest optical frequency at Γ, without any longitudinal shift, was typically 1.3% from the measured one (91 crystals) and the entropy at 298 K 1.2% (62), with nine in ten within about 6 and 4%, but one soft polar mode was 30% too low."}, "notes": ["The force constants are from frozen waves at 4 distinct wavevectors, on a superlattice that is at least 12 Å across.", "The LO–TO splitting is from Born charges and ε∞ found by perturbation theory with r²SCAN.", "The optical frequencies at Γ are without the shift of the longitudinal modes.", "The sums over the modes are given whether or not the crystal survives to each temperature, and leave out anharmonicity and thermal expansion.", "An instability between the calculated wavevectors could be missed, as could a weak one to a uniform strain.", "The Debye temperature is that of a Debye spectrum with the same mean frequency, and can lie far from the usual one, which rests on the sound waves.", "The dispersion's lines are in the reciprocal axes of the conventional cell, and run from Γ up to the wave that doubles the primitive cell. A point with * is interpolated, which is least sure for the lowest branches, and can make a real mode imaginary. At ζ = 0 the longitudinal modes have their shift for that direction.", "Wavevectors q are in the reciprocal axes of the conventional cell.", "The values leave out spin–orbit coupling.", "The remaining notes are on the crystal's structure and ground state.", "The gap in r²SCAN is typically 20 to 30% too narrow, by our tests."], "structure": {"cell": {"a": 6.223, "c": 12.306}, "sites": [["Hf", "8d", 0.2409, 0.25, 0.125], ["Fe", "4a", 0, 0, 0], ["Pt", "4b", 0, 0, 0.5], ["Sb", "8d", 0.7705, 0.25, 0.125]], "relaxed_in": "r²SCAN", "starting_structure": "a calculated one from the Open Quantum Materials Database"}, "values": {"has_imaginary_modes": false, "highest_frequency_cm-1": 293, "optical_frequencies_at_gamma_cm-1": [89, 98, 99, 103, 104, 104, 104, 113, 113, 121, 126, 131, 131, 146, 146, 164, 164, 167, 173, 173, 192, 192, 192, 193, 197, 206, 206, 231, 233, 233, 255, 255, 262], "highest_longitudinal_frequency_at_gamma_cm-1": 293, "frequencies_at_zone_boundary_cm-1": {"q = (0, 0, 1)": [61, 61, 64, 64, 96, 96, 103, 103, 103, 103, 106, 106, 126, 126, 135, 135, 144, 144, 153, 153, 168, 168, 187, 187, 192, 192, 195, 195, 205, 205, 226, 226, 269, 269, 275, 275], "q = (1/2, 0, 1/2)": [64, 70, 76, 76, 92, 96, 98, 106, 110, 112, 116, 124, 130, 132, 136, 137, 142, 150, 154, 158, 170, 171, 177, 180, 182, 185, 193, 195, 199, 199, 233, 234, 242, 251, 261, 293], "q = (1/2, 1/2, 0)": [78, 78, 86, 86, 89, 89, 95, 95, 126, 126, 134, 134, 139, 139, 143, 143, 149, 149, 153, 153, 164, 164, 176, 176, 180, 180, 184, 184, 195, 195, 230, 230, 256, 256, 262, 262]}, "dispersion_cm-1": {"(ζ, 0, 0)": {"ζ = 0": [0, 0, 0, 89, 98, 99, 103, 104, 104, 104, 113, 113, 121, 126, 131, 135, 146, 146, 164, 165, 167, 173, 173, 192, 192, 193, 193, 197, 206, 206, 231, 233, 238, 255, 262, 293], "ζ = 1/2*": [60, 63, 84, 85, 87, 89, 98, 102, 105, 116, 122, 128, 130, 133, 136, 138, 148, 149, 152, 157, 165, 171, 177, 178, 184, 185, 186, 198, 199, 202, 228, 235, 245, 256, 259, 291], "ζ = 1": [61, 61, 64, 64, 96, 96, 103, 103, 103, 103, 106, 106, 126, 126, 135, 135, 144, 144, 153, 153, 168, 168, 187, 187, 192, 192, 195, 195, 205, 205, 226, 226, 269, 269, 275, 275]}, "(ζ, ζ, 0)": {"ζ = 0": [0, 0, 0, 89, 98, 99, 103, 104, 104, 104, 113, 113, 121, 126, 131, 135, 146, 146, 164, 165, 167, 173, 173, 192, 192, 193, 193, 197, 206, 206, 231, 233, 238, 255, 262, 293], "ζ = 1/4*": [45, 46, 81, 92, 95, 97, 100, 104, 106, 112, 115, 119, 127, 131, 133, 143, 146, 147, 161, 162, 171, 172, 175, 180, 184, 187, 189, 190, 200, 203, 227, 234, 248, 252, 262, 283], "ζ = 1/2": [78, 78, 86, 86, 89, 89, 95, 95, 126, 126, 134, 134, 139, 139, 143, 143, 149, 149, 153, 153, 164, 164, 176, 176, 180, 180, 184, 184, 195, 195, 230, 230, 256, 256, 262, 262]}, "(0, 0, ζ)": {"ζ = 0": [0, 0, 0, 89, 98, 102, 103, 104, 104, 104, 113, 113, 121, 127, 131, 131, 146, 146, 164, 164, 168, 173, 173, 192, 192, 192, 193, 197, 206, 206, 233, 233, 255, 255, 262, 278], "ζ = 1/2*": [34, 34, 62, 86, 86, 93, 97, 103, 103, 111, 114, 114, 120, 124, 124, 130, 144, 144, 161, 166, 166, 179, 183, 183, 192, 192, 192, 198, 202, 206, 228, 228, 263, 263, 268, 278], "ζ = 1": [61, 61, 64, 64, 96, 96, 103, 103, 103, 103, 106, 106, 126, 126, 135, 135, 144, 144, 153, 153, 168, 168, 187, 187, 192, 192, 195, 195, 205, 205, 226, 226, 269, 269, 275, 275]}}, "density_of_states": {"bin_width_cm-1": 20, "percent_of_modes": [0, 1, 2, 5, 12, 10, 13, 11, 11, 16, 2, 6, 6, 3, 2]}, "mean_frequency_cm-1": 157, "mean_frequency_by_element_cm-1": {"Hf": 132, "Fe": 238, "Pt": 125, "Sb": 157}, "debye_temperature_of_the_mean_frequency_K": 300, "widest_gap_cm-1": 20, "branch_groups": [{"branches": 30, "range_cm-1": [0, 206], "kinetic_energy_percent": {"Hf": 39, "Sb": 38, "Pt": 20}}, {"branches": 6, "range_cm-1": [226, 293], "kinetic_energy_percent": {"Fe": 88}}], "zero_point_energy_meV_per_atom": 29.1, "vibrational_free_energy_meV_per_atom": {"50 K": 29, "100 K": 25, "200 K": 5, "298 K": -25, "600 K": -163, "1000 K": -405}, "vibrational_entropy_J_per_K_mol_atoms": {"50 K": 3.2, "100 K": 11.6, "200 K": 25.3, "298 K": 34.5, "600 K": 51.5, "1000 K": 64.1}, "isochoric_heat_capacity_J_per_K_mol_atoms": {"50 K": 7.4, "100 K": 16.6, "200 K": 22.2, "298 K": 23.7, "600 K": 24.6, "1000 K": 24.8}, "isochoric_specific_heat_at_298_K_J_per_g_K": 0.167, "mean_on_site_force_constant_N_per_m": {"Hf": 202, "Fe": 193, "Pt": 198, "Sb": 190}, "rms_displacement_along_one_axis_at_298_K_Å": {"Hf": 0.062, "Fe": 0.062, "Pt": 0.062, "Sb": 0.063}, "rms_displacement_along_one_axis_at_0_K_Å": {"Hf": 0.029, "Fe": 0.037, "Pt": 0.028, "Sb": 0.032}, "rms_displacement_by_axis_at_298_K_Å": {"Hf": {"c": 0.061, "perpendicular to c": 0.062}, "Fe": {"c": 0.062, "perpendicular to c": 0.062}, "Pt": {"c": 0.063, "perpendicular to c": 0.062}, "Sb": {"c": 0.062, "perpendicular to c": 0.063}}}, "ground_state": {"method": "r²SCAN", "program": "dft", "energy_above_hull_meV_per_atom": 0, "magnetic_order": "none"}, "notes_on_the_results": {"notes": ["The zone's boundary is listed only where a wave doubles the cell. The softest mode there has 45% of its kinetic energy on Hf, 27% on Sb and 24% on Pt, and moves the atoms mostly perpendicular to c."]}, "run_times": {"this_property": ["r²SCAN single point (12 atoms, 128 k-points): 33 s on 4 vCPUs (Intel Xeon).", "r²SCAN single point, 47 runs: from 13 s (12 atoms, 128 k-points) to 2.5 min (24 atoms, 64 k-points) on 16 vCPUs, summing to 28 min.", "r²SCAN DFPT permittivity and Born charges with their ground state (12 atoms, 5×5×5 k-mesh, further k-points of its own for the field's response): 32 s on 16 vCPUs (AMD EPYC).", "phonopy, phonon spectrum and thermal properties from given force constants (12 atoms): 3 s on 4 vCPUs (AMD EPYC).", "phonopy, phonon density of states from given force constants (12 atoms): 2 s on 4 vCPUs (AMD EPYC).", "phonopy, phonon dispersion from given force constants (12 atoms): 1 s on 4 vCPUs (AMD EPYC).", "Together these used 7.8 vCPU-hours."]}}